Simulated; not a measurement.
{"formula": "YSi3", "space_group": "I4/mmm", "property": "barrier to an atom's migration", "of": {"atom": "Si", "mechanism": "vacancy", "path": "the easiest"}, "method": {"name": "r²SCAN in a supercell, on paths from nudged elastic bands in the learned potential PET-MAD", "program": "The DFT code, with UPET 0.3.1 and ASE 3.30 for the paths", "known_error": "For vacancies in eight pure metals in our tests, plain r²SCAN missed measured barriers by 0.12 eV on average."}, "notes": ["The barrier is the least energy, above the lowest form of one isolated vacancy, at which the hops that were found join into an endless path. The energy to make the vacancy, its binding to other defects, and zero-point motion are left out.", "The supercell has 64 atoms and repeats every 10.2 Å, with the crystal's lattice held. The vacancy is neutral, since the crystal is a metal.", "The potential's own figures and the size corrections come from structures that the learned potential PET-MAD relaxed and DFT didn't. The potential was trained on r²SCAN.", "Each energy has its own size correction, for the strain between the defect and its periodic copies, which the potential finds in a cell of 256 atoms.", "An element's sites are numbered in the order in which the structure lists them.", "The search follows a limited number of forms and hops, and can miss a lower path.", "Fixed settings of the search for hops, unless a run says otherwise: BFGS relaxes the defect's forms to 0.015 eV/Å or for 150 steps, whichever comes first. Each hop is first relaxed halfway along, in up to 5 of the roomiest ways past the atoms in between. Only hops that may bear on a barrier, and a few more, get a band, by one of those ways. Another way gets one only if its middle lies below that band's top, so a lower way can be missed. A band starts with 5 to 9 images between its ends, and has springs of 1 eV/Å² and the improved tangent. FIRE moves it to 0.3 eV/Å or for 25 steps, and then, with its top image climbing and looser limits for the others, to 0.04 eV/Å or for 80 steps. A band that passes a resting place is split there. A top image that hasn't settled is then moved on its own, by BFGS. A hop is given up if its ends relax to other places, if over 0.12 eV/Å is left on its top image, or if an atom jumps over 2.2 Å between images. In a larger cell BFGS relaxes each form and saddle to 0.01 eV/Å or for 110 steps, with a saddle kept from moving along its unstable mode, or along its band if none is found. It counts as lost there if its fastest atom's distance to one of its 4 nearest neighbours changes by over 0.3 Å. Any band still running 120 minutes into the search is stopped, and so is any relaxation at 180 minutes.", "Fixed settings of the denser bands in PET-MAD: up to 12 hops that still have no saddle, and may decide the easiest path or the barrier that was asked for, get such bands from two starts, and keep the lower. Those have 7 to 35 images between their ends, whatever number the run has set, and springs of 5 eV/Å². FIRE moves them whole for up to 250 steps, and only then do their top images climb, by BFGS. They are given up 220 minutes into the search, and in this potential the search's other two limits on time are 180 minutes longer than usual.", "Fixed settings of DFT's correction of a hop: it takes up to 10 quasi-Newton steps, which start from the potential's force constants and move no atom over 0.2 Å. They end once the next is predicted to change the energy by under 0.02 eV, or 0.06 after the last that is allowed, and that change is added. A saddle whose first forces reach 0.15 eV/Å (rms) is also tested by a step off it, if any step is left.", "The remaining notes are on the crystal's structure and ground state.", "A real form can lie above another if it is made at high pressure or temperature. DFT can also misrank two forms, as r²SCAN puts rutile above anatase, and hcp Co above bcc."], "caution": "Some of these results are doubtful; see the notes after them.", "structure": {"cell": {"a": 7.213, "c": 10.865}, "sites": [["Y", "4d", 0, 0.5, 0.25], ["Y", "4e", 0, 0, 0.1707], ["Si", "8i", 0.3287, 0, 0], ["Si", "16m", 0.187, 0.187, 0.3896]], "relaxed_in": "r²SCAN", "starting_structure": "a calculated one from the Materials Project"}, "values": {"barrier_eV": 0.87, "path_crosses_the_crystal": "in the ab plane", "hops_calculated_in_DFT": [{"between": "Si2 and Si1", "length_Å": 2.56, "saddle_above_the_lowest_form_eV": 0.87}], "energy_above_the_lowest_form_eV": {"the split form on Si2/Si2": 0.0, "Si2": 0.06}, "neighbours_of_the_moving_atom": {"at_the_limiting_saddle": "2 Si at 2.27 to 2.48 Å and 2 Y at 2.84 to 2.92 Å", "nearest_other_atom_there": "Si at 2.86 Å", "nearest_Si_there_had_they_not_moved": "2.10 to 2.53 Å", "nearest_Si_when_it_is_on_its_lattice_site": "5 at 2.47 to 2.56 Å"}, "size_correction_in_the_barrier_eV": 0.0, "by_the_learned_potential_alone": {"barrier_eV": 0.78, "energies_along_the_limiting_hop_without_size_correction_eV": [0.01, 0.13, 0.38, 0.65, 0.78, 0.62, 0.42], "limiting_hop_bows_by_Å": 0.1}}, "ground_state": {"method": "r²SCAN", "program": "dft", "energy_above_hull_meV_per_atom": 161, "magnetic_order": "none"}, "notes_on_the_results": {"notes": ["As the potential relaxes it, without DFT, the vacancy is lowest at Si2. It is 0.04 eV higher when split, with one Si between two empty sites, Si2 and Si2, that lie 2.70 Å apart (that Si has 4 Si at 2.42 to 2.76 Å, 2 more Si at 2.87 Å and 2 Y at 2.98 to 3.02 Å); and 0.42 eV higher at Si1.", "The path also needs 1 other kind of hop, with a lower saddle, which this calculation left to the potential. Only hops between Si's own sites were tried, though in an alloy a path through another element's may be lower.", "On the potential's vacancy and saddle, r²SCAN found forces of 0.08 eV/Å (rms). Relaxing them in r²SCAN moved atoms by up to 0.09 Å. That took 1 step for the vacancy and 1 step for the saddle.", "Of 26 candidate hops, the potential has a finished band for 20. The search dropped 1 of the 26 beforehand, for lying over about 5 eV halfway or for sliding to another resting place. With no correction for the cell's size, it has the limiting hop's top at 0.78 eV. The lowest hops that this calculation left to the potential are one from the split form on Si2/Si2 to Si2, of 1.39 Å, with its top at 0.21 eV; one from Si2 to Si2, of 2.40 Å along c, at 0.38 eV; one from the split form on Si2/Si2 to the split form on Si2/Si2, in which 2 atoms move together, by 1.41 and 1.39 Å, at 0.39 eV. Those with no finished band include one from the split form on Si2/Si2 to Si1, in which 2 atoms move, by 3.64 and 1.39 Å, whose roughly relaxed middle lies at 1.37 eV.", "Joining hops into one network in all three directions takes 1.59 eV, by a calculation that rests partly on structures which only the potential relaxed.", "In the supercell the potential has 0.78 eV for the saddle that limits its own easiest path, and on the same structures, with no atom moved, a second potential, PET-OMat, has 0.66 eV.", "The remaining notes are on the crystal's structure and ground state.", "Another structure of this formula, one built by analogy with a form of YGe₃, in space group Cmcm, lies 19 meV per atom below the crystal."]}, "run_times": {"this_property": ["The learned potential PET-MAD, relaxations and nudged elastic bands for a vacancy's hops, then single points of the smaller cell in PET-OMat (63 atoms, at least 20 paths, minima and saddles relaxed again with 255 atoms): 18 min on 16 vCPUs (Intel Xeon).", "The learned potential PET-MAD, finite-difference Hessian to precondition DFT's steps, 3 runs (63 atoms): 61 to 83 s each on 4 vCPUs (AMD EPYC), summing to 3.4 min.", "r²SCAN single point, 2 runs (63 atoms, 54 k-points): 8.3 to 8.7 min each on 4 vCPUs (Intel Xeon).", "r²SCAN single point, 4 runs (63 atoms, 54 k-points): 59 to 92 s each on 16 vCPUs (AMD EPYC), summing to 5.1 min.", "Together these used 7.5 vCPU-hours."]}}